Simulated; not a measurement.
{"formula": "CsCmTe4", "space_group": "P4/nbm", "property": "band gap", "method": {"name": "HSE06, without phonons or spin–orbit coupling, but for the values that name the coupling", "program": "dft", "known_error": "We have no test on such magnets, and in our tests on four magnetic dioxides of actinides HSE06 missed the measured gap by 0.3 eV on average."}, "notes": ["Whether the gap is direct is judged in the zone of the magnetic cell, which is twice as large as the crystal's primitive cell and folds its bands.", "That is with the moments along c, and is only an estimate, since a magnet's band edges may be other states in the two methods.", "The remaining notes are on the crystal's structure and ground state.", "Nearly all the compounds of Cm from which the hull is built are copies of like elements' compounds, so a missing competing phase is likelier than usual.", "r²SCAN+rVV10 can choose the wrong magnetic order, or give one to a crystal that really has none."], "caution": "The crystal's structure or ground state is in some doubt; see the notes after the results.", "structure": {"origin_choice": 2, "cell": {"a": 6.906, "c": 9.439}, "sites": [["Cs", "2a", 0.25, 0.25, 0], ["Cm", "2b", 0.25, 0.25, 0.5], ["Te", "8m", 0.1067, 0.8933, 0.3035]], "relaxed_in": "r²SCAN+rVV10", "starting_structure": "a guess, made by putting other elements into another crystal's structure, with its cell estimated from like compounds, by learned potentials and a fit to DFT's volumes"}, "values": {"band_gap_eV": 0.82, "gap_type": "indirect", "least_direct_gap_eV": 0.99, "band_gap_with_spin_orbit_eV": 0.74}, "ground_state": {"method": "r²SCAN+rVV10", "program": "dft", "energy_above_hull_meV_per_atom": 0, "band_gap_eV": 0.55, "band_gap_with_spin_orbit_eV": 0.47, "magnetic_order": "antiferromagnetic"}, "notes_on_the_results": {"notes": ["The gap with spin–orbit coupling is HSE06's, less the 0.08 eV that the coupling takes from the gap in r²SCAN+rVV10 on this structure.", "The coupling changes the ground state's gap by at most a third, and on average narrows its direct gaps by under a third of the least one, so the bands are taken not to be inverted by it.", "The remaining notes are on the crystal's structure and ground state.", "The ground state's band edges weren't searched for again with spin–orbit coupling, so its gap with that may be too wide."]}, "run_times": {"this_property": ["HSE06 single point with band energies, 2 runs (24 atoms, 8 k-points, bands at 4 k-points, spin-polarised): 13 to 17 min each on 32 vCPUs (Intel Xeon).", "PBEsol+U single point, 2 runs (24 atoms, 4 k-points, spin-polarised): 49 to 52 s each on 4 vCPUs (Intel Xeon).", "PBEsol+U search for the lowest filling of the orbitals (24 atoms, 4 k-points, spin-polarised, light settings): 35 s on 4 vCPUs (Intel Xeon).", "Together these used 16 vCPU-hours."]}}